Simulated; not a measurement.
{"formula": "Sn4As3P", "space_group": "P4/mmm", "property": "Mössbauer parameters", "of": {"nucleus": "119Sn"}, "method": {"name": "r²SCAN", "program": "dft", "known_error": "In our tests its isomer shifts missed 27 measured ones by 0.12 mm/s on average, and its splittings were typically a quarter off, and too large for tin(II)."}, "notes": ["The parameters are for atoms at rest. Velocities are for the γ ray of 23.87 keV. The splitting has the sign of eQVzz, for the excited level's tabulated quadrupole moment Q of −132 mb (Stone, IAEA, INDC(NDS)-0833, 2021). A site's number counts its element's sites in the structure's order.", "The isomer shift is against CaSnO₃ or SnO₂, from the density at the nucleus by a straight line that is fitted to the measured shifts of 27 sites. How well it ranks similar crystals hasn't been tested.", "Spin–orbit coupling is left out, which can move the gradients at and beside Sn. In our tests it moved some heavy elements' by next to nothing, and Bi's in Bi₂Se₃ by over half."], "structure": {"cell": {"a": 4.034, "c": 11.42}, "sites": [["Sn", "1a", 0, 0, 0], ["Sn", "1b", 0, 0, 0.5], ["Sn", "2h", 0.5, 0.5, 0.2563], ["As", "1c", 0.5, 0.5, 0], ["As", "2g", 0, 0, 0.2513], ["P", "1d", 0.5, 0.5, 0.5]], "relaxed_in": "r²SCAN", "starting_structure": "a calculated one from the Alexandria database"}, "values": {"sites": {"Sn1": {"isomer_shift_mm_per_s": 2.51, "quadrupole_splitting_mm_per_s": -0.11, "Vzz_1e21_V_per_m2": 1.3, "asymmetry": 0, "Vzz_axis": "along c (towards a neighbouring As)"}, "Sn2": {"isomer_shift_mm_per_s": 2.54, "quadrupole_splitting_mm_per_s": 0.25, "Vzz_1e21_V_per_m2": -3.0, "asymmetry": 0, "Vzz_axis": "along c (towards a neighbouring As)"}, "Sn3": {"isomer_shift_mm_per_s": 2.51, "quadrupole_splitting_mm_per_s": -0.08, "Vzz_1e21_V_per_m2": 0.93, "asymmetry": 0, "Vzz_axis": "along c (along its bonds to As and P)"}}, "mean_isomer_shift_mm_per_s": 2.52}, "ground_state": {"method": "r²SCAN", "program": "dft", "energy_above_hull_meV_per_atom": 37, "magnetic_order": "none"}, "notes_on_the_results": {"notes": ["By Löwdin's projections, Sn1's valence shell holds 1.55 s and 2.11 p electrons, of which the p orbital along the axis of Vzz holds 0.70 electrons, and the two across it 0.71 each on average; Sn2's valence shell holds 1.57 s and 2.06 p electrons, of which the p orbital along the axis of Vzz holds 0.70 electrons, and the two across it 0.68 each on average; Sn3's valence shell holds 1.55 s and 2.10 p electrons, of which the p orbital along the axis of Vzz holds 0.70 electrons, and the two across it 0.70 each on average. These counts move charge from anions to cations, so they compare only between sites with like neighbours, and to about 0.03 electron. In our tests an imbalance of under 0.2 electron followed the gradient poorly. In a few test crystals an s electron was worth about +3.6 mm/s of shift, and a p electron −0.4."]}, "run_times": {"this_property": ["r²SCAN single point with electric field gradients (8 atoms, 2,000 k-points): 9 s on 16 vCPUs (AMD EPYC).", "r²SCAN single point with electric field gradients (8 atoms, 968 k-points): 22 s on 4 vCPUs (AMD EPYC).", "r²SCAN single point (8 atoms, 432 k-points): 19 s on 4 vCPUs (AMD EPYC).", "Together these used 5.1 vCPU-minutes."]}}